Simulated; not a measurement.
{"formula": "Y3Sc3RhSi2", "space_group": "Amm2", "property": "relaxed structure and formation energy", "method": {"name": "r²SCAN", "program": "dft", "known_error": "On alloys and other crystals with few anions or none in our tests, it missed measured formation enthalpies by 0.05 eV per atom and volumes by 1.5% on average. Its competing phases and elements may have used any of our builds. Put on one zero, their energies agreed within 0.13 meV per atom in nine of ten, but about one magnetic run in fifty ended in another state."}, "notes": ["A learned potential took the relaxation's first steps, and DFT finished it. No distortion of lower symmetry was looked for, except any that an order of spins or orbitals brings, so the crystal may be unstable against one.", "The hull is built from a list of measured and predicted phases of these elements, in the same method. Most of those were relaxed by a learned potential and then loosely by DFT, which in a few left the potential's cell as it was.", "In our tests the cohesive energies of 22 transition metals missed by 0.4 eV per atom on average, and a compound carries its elements' errors in proportion.", "The states at the Fermi level are averaged over about 0.1 eV.", "A label such as Y1 counts that element's sites, in the structure's order.", "The formation energy is relative to hcp Y (ferromagnetic in r²SCAN, unlike the real metal; the moments lower that metal by about 40 meV per Y atom), hcp Sc (ferromagnetic in r²SCAN, unlike the real metal; the moments lower that metal by about 40 meV per Sc atom), fcc Rh and diamond Si.", "r²SCAN can give a metal moments that are too large, or that the real one lacks, and can choose the wrong order."], "caution": "Some of these results are doubtful; see the notes after them.", "values": {"formation_energy_eV_per_atom": -0.72, "energy_above_hull_meV_per_atom": 11, "cohesive_energy_eV_per_atom": 5.08, "band_gap_eV": 0.0, "states_at_fermi_level_per_eV_per_atom": 0.41, "unenhanced_sommerfeld_coefficient_mJ_per_K2_per_mol_of_atoms": 0.97, "density_g_per_cm3": 4.57, "volume_Å3_per_atom": 22.62, "magnetic_order": "antiferromagnetic", "kind_of_order_is_decided_in_this_method": false, "net_moment_μB_per_formula_unit": 0.0, "dimensions_of_bonding": 3, "is_polar": true, "nearest_neighbours_Å": {"Sc–Rh": 2.74, "Sc–Si": 2.89, "Y–Rh": 2.97, "Y–Si": 3.06}, "neighbours": {"Y1": "1 Rh at 2.97 Å, 4 Si at 3.06 Å and 6 Sc (2 at 3.35 and 4 at 3.45 Å)", "Y2": "4 Si (2 at 3.08 and 2 at 3.09 Å), 1 Rh at 3.18 Å and 6 Sc (2 at 3.30, 2 at 3.38 and 2 at 3.41 Å)", "Sc1": "2 Rh at 2.83 Å, 2 Si at 2.92 Å, 2 Sc at 3.11 Å and 6 Y (2 at 3.35 and 4 at 3.41 Å)", "Sc2": "2 Rh at 2.74 Å, 2 Si at 2.89 and 2.91 Å, 2 Sc at 3.11 and 3.23 Å and 6 Y (2 at 3.30, 2 at 3.38 and 2 at 3.45 Å)", "Rh": "6 Sc (4 at 2.74 and 2 at 2.83 Å) and 3 Y (1 at 2.97 and 2 at 3.18 Å)", "Si": "3 Sc (1 at 2.89, 1 at 2.91 and 1 at 2.92 Å) and 6 Y (2 at 3.06, 2 at 3.08 and 2 at 3.09 Å)"}, "shortest_distances_of_other_pairs_Å": {"Y–Y": 3.92}, "lowest_mixture_of_other_formulas": [{"formula": "YScSi", "space_group": "I4/mmm", "share_of_atoms": 0.667, "formation_energy_eV_per_atom": -0.737, "structure_is_by_analogy": true}, {"formula": "YScRh", "space_group": "Pnma", "share_of_atoms": 0.333, "formation_energy_eV_per_atom": -0.72, "structure_is_by_analogy": true}], "energy_above_that_mixture_meV_per_atom": 11}, "structure": {"cell": {"a": 4.169, "b": 13.013, "c": 7.506}, "sites": [["Y", "2a", 0, 0, 0], ["Y", "4d", 0, 0.2068, 0.379], ["Sc", "2b", 0.5, 0, 0.3489], ["Sc", "4e", 0.5, 0.1241, 0.7036], ["Rh", "2a", 0, 0, 0.604], ["Si", "4e", 0.5, 0.1649, 0.0853]], "relaxed_in": "r²SCAN", "before_relaxation": {"source": "a guess, made by putting other elements into another crystal's structure, and relaxing or resizing it with learned potentials", "space_group": "P-62m", "cell": {"a": 7.444, "c": 4.207}, "sites": [["Y", "3f", 0.4172, 0, 0], ["Sc", "3g", 0.7556, 0, 0.5], ["Rh", "1a", 0, 0, 0], ["Si", "2d", "1/3", "2/3", 0.5]]}}, "notes_on_the_results": {"notes": ["The crystal's relaxation began in space group P-62m with 9 atoms in the primitive cell, and didn't keep that symmetry.", "No other structure of this formula was found to lie lower.", "The magnetic order is undecided, since the lowest states are too close to rank with confidence.", "Against the structure on which the magnetic orders were first compared, the lowest one's relaxation shifts atoms by up to 0.12 Å."]}, "run_times": {"relaxation_and_ground_state": ["The learned potential PET-MAD, first guess at the structure, which DFT may not use (9 atoms): 11 s on 4 vCPUs (Intel Xeon).", "r²SCAN single point, 10 runs (9 atoms): from 12 s (225 k-points, light settings) to 1.8 min (576 k-points, spin-polarised) on 4 vCPUs (AMD EPYC), summing to 6.3 min.", "r²SCAN single point, 8 runs (spin-polarised): from 17 s (18 atoms, 162 k-points, light settings) to 57 s (18 atoms, 288 k-points) on 16 vCPUs (AMD EPYC), summing to 5.2 min.", "r²SCAN relaxation, 2 runs (spin-polarised): 18 s (9 atoms, 225 k-points, 5 steps) and 64 s (18 atoms, 135 k-points, 6 steps) on 16 vCPUs (AMD EPYC).", "r²SCAN single point (18 atoms, 288 k-points, spin-polarised): 26 min on 4 vCPUs (Intel Xeon).", "r²SCAN single point, 2 runs (18 atoms, 288 k-points, spin-polarised): 5.5 to 10 min each on 4 vCPUs (Intel Xeon).", "r²SCAN single point, 2 runs (18 atoms, 546 k-points, spin-polarised): 3.5 to 7.2 min each on 16 vCPUs (Intel Xeon).", "r²SCAN relaxation (18 atoms, 135 k-points, spin-polarised, 5 steps): 8.6 min on 4 vCPUs (Intel Xeon).", "r²SCAN single point with band energies (18 atoms, 288 k-points, bands at 127 k-points, spin-polarised): 1.7 min on 16 vCPUs (AMD EPYC).", "Together these used 8.8 vCPU-hours."]}}